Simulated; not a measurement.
{"formula": "BiSiSe3", "space_group": "R-3", "property": "point defect", "of": {"defect": "Si vacancy"}, "method": {"name": "HSE06 supercell at one k-point, with the atoms held where r²SCAN+rVV10 left them after a search in PBEsol, and corrected for its size", "program": "VASP 6.6.1, with our DFT code for the band gap and the permittivities, and pydefect 0.10.1 for the correction"}, "notes": ["Charges from +2 to −4 were calculated, in a supercell of 50 atoms whose images lie 10.4 Å apart. There, at one mean-value k-point, away from Γ, VASP relaxed 25 defect structures with PBEsol, and then, with r²SCAN+rVV10, the best at each charge that the defect held. A relaxation stops, often at its first step in the second functional, once it is predicted to gain under 4 meV more in the first or 8 meV in the second, and that gain is counted. One that runs out of steps may have up to 50 meV left. The size correction (after Kumagai and Oba) uses a static permittivity of 7 to 29 by axis.", "The remaining notes are on the crystal's structure and ground state.", "The ground state's two gaps alone don't show whether spin–orbit coupling has inverted the bands.", "Without spin–orbit coupling, the gap in r²SCAN+rVV10 of a compound of Pb, Bi or Po can be far wider than the real one, as it is in PbTe and Bi₂Te₃.", "With spin–orbit coupling a gap in r²SCAN+rVV10 is usually too narrow, unless the bands are inverted, so it needn't be nearer the real one than the gap without."], "caution": "Some of these results are doubtful; see the notes after them.", "values": {"host_band_gap_eV": 1.3}, "structure": {"cell": {"a": 6.797, "c": 20.546}, "sites": [["Bi", "6c", 0, 0, 0.1671], ["Si", "6c", 0, 0, 0.4442], ["Se", "18f", 0.0018, 0.3207, 0.5908]], "relaxed_in": "r²SCAN+rVV10", "starting_structure": "a guess, made by putting other elements into another crystal's structure, and relaxing or resizing it with learned potentials"}, "ground_state": {"method": "r²SCAN+rVV10", "program": "our DFT code", "energy_above_hull_meV_per_atom": 0, "magnetic_order": "none"}, "notes_on_the_results": {"notes": ["VASP then ran HSE06 on five of the defect's structures and on the perfect cell, with the atoms held. Those are the states that were stable in r²SCAN or might become so, and the hybrid hasn't tested any other charge. The valence-band top is the perfect cell's highest level, moved by r²SCAN's step from its k-point to the true top, and the gap of 1.3 eV is HSE06's by our DFT code. These values leave out spin–orbit coupling, which narrows the ground state's gap by 0.52 eV.", "As the Fermi level rises through the gap, the defect's charge seems to go from +2 to −1, then −2. (+2/−1) isn't settled: at a charge of −1, its hole might trap itself in so polar a crystal, and no distortion that would trap it was calculated. The charge of +2 may not be stable at all, since the state at a charge of −1 may lie lower. (−1/−2) isn't settled: at a charge of −1, its hole might trap itself in so polar a crystal, and no distortion that would trap it was calculated. Whatever that state's energy, the charges 0 and −2 cross 0.08 eV above the valence-band top and 1.22 eV below the conduction-band bottom.", "Counting from the valence-band top, the study from r²SCAN+rVV10's energies, in the same gap, has (0/−1) not settled; (−1/−2) not settled. Not all of that study's levels are settled.", "At a charge of −2, one Si atom nearby moves 1.1 Å, to lie between two empty sites, and then has 6 Se at 2.48 to 2.51 Å. At a charge of +2, one Se atom nearby moves 2.1 Å, into the empty site, and then has 2 Se at 2.37 Å and 1 Si at 2.42 Å.", "At a charge of +2 it has in effect become Se on Si's site beside a vacancy of Se. No barrier to that change was calculated, so a plain vacancy may persist, with other levels. Only the nearest neighbours are listed, so longer bonds may be left out.", "The study in r²SCAN has these doubts, which the hybrid hasn't tested. Two or more of the vacancy's holes can bond the anions around it in many ways, and the search began from few of those. In our tests on cations' vacancies a wider one lowered some states by over 1 eV, and changed the stable charges of 25 of 38, mostly by adding a positive one low in the gap. So at the charges that hold that many holes the energy may be too high, and a stable charge or a level may be missing or wrong."], "on_the_method": {"known_error": "This sort of defect wasn't checked systematically, but donors' levels deeper than 0.1 eV were 0.3 eV from measured ones on average, and anion vacancies' 0.5 eV."}}, "run_times": {"this_property": ["Our DFT code, r²SCAN single point, 2 runs (10 atoms): 10 s (50 k-points) and 22 s (196 k-points) on 4 vCPUs (Intel Xeon).", "Our DFT code, r²SCAN single point with band energies, 2 runs (10 atoms, 50 k-points): 9 s (bands at 3 k-points) and 19 s (bands at 36 k-points) on 4 vCPUs.", "Our DFT code, HSE06 single point with band energies (10 atoms, 4×4×4 k-mesh, bands at 1 k-point): 2.0 min on 16 vCPUs (Intel Xeon).", "Our DFT code, r²SCAN single point with band energies (10 atoms, 81 k-points, bands at 4 k-points): 10 s on 4 vCPUs (Intel Xeon).", "Our DFT code, r²SCAN DFPT Γ-point phonons, permittivity and Born charges with their ground state (10 atoms, 98 k-points, further k-points of its own for the field's response): 97 s on 16 vCPUs (Intel Xeon).", "pydefect, finite-size charge corrections, 31 runs: 2 to 4 s each on 4 vCPUs, summing to 76 s.", "Its runs, timed or not, include those on the perfect crystal, and the semilocal search for the defect's structures."]}}